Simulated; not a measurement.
{"formula": "Cs2ZrF6", "space_group": "P-3m1", "property": "a calculation that gave no result", "of": {"calculation": "the study of a defect in DD-RSH-CAM", "settings": {"put": "Er", "on": "Zr"}}, "method": {"name": "the study of a defect in DD-RSH-CAM, for the crystal as relaxed in r²SCAN", "program": "VASP 6.6.1"}, "notes": ["The remaining notes are on the crystal's structure and ground state.", "The gap of a halide in r²SCAN is typically 25 to 35% too narrow, by our tests."], "caution": "The crystal's structure or ground state is in some doubt; see the notes after the results.", "structure": {"cell": {"a": 6.4, "c": 4.977}, "sites": [["Cs", "2d", "1/3", "2/3", 0.3023], ["Zr", "1a", 0, 0, 0], ["F", "6i", 0.1521, 0.8479, 0.7771]], "relaxed_in": "r²SCAN", "starting_structure": "a measured one from the Crystallography Open Database"}, "ground_state": {"method": "r²SCAN", "program": "our DFT code", "energy_above_hull_meV_per_atom": 0, "magnetic_order": "none"}, "notes_on_the_results": {"notes": ["Not enough of the hybrid's runs finished soundly to give an energy.", "The remaining notes are on the crystal's structure and ground state.", "Learned potentials relaxed some other structures of this formula and put them higher, and DFT didn't calculate them, so one may still be lower."]}, "run_times": {"this_calculation": ["Our DFT code, r²SCAN DFPT permittivity and Born charges with their ground state (9 atoms, 60 k-points, further k-points of its own for the field's response): 12 s on 4 vCPUs (AMD EPYC).", "Our DFT code, RPA@r²SCAN dielectric matrix at one q-point with its ground state (9 atoms, 9 k-points, 736 empty bands, 150 eV screening cutoff): 14 s on 16 vCPUs (Intel Xeon).", "Our DFT code, DD-RSH-CAM single point (9 atoms, 36 k-points): 21 s on 16 vCPUs (Intel Xeon).", "Our DFT code, DD-RSH-CAM's screened stand-in single point with band energies (9 atoms, 36 k-points, bands at 2 k-points): 30 s on 16 vCPUs (Intel Xeon).", "Our DFT code, r²SCAN single point (9 atoms, 60 k-points): 10 s on 4 vCPUs (Intel Xeon).", "Our DFT code, HSE06 single point with band energies (9 atoms, 36 k-points, bands at 2 k-points): 24 s on 16 vCPUs (Intel Xeon).", "Our DFT code, r²SCAN single point with band energies (9 atoms, 150 k-points, bands at 4 k-points): 12 s on 4 vCPUs (Intel Xeon).", "Our DFT code, r²SCAN DFPT Γ-point phonons, permittivity and Born charges with their ground state (9 atoms, 60 k-points, further k-points of its own for the field's response): 15 s on 16 vCPUs (AMD EPYC).", "pydefect, finite-size charge corrections, 15 runs: 2 to 3 s each on 4 vCPUs, summing to 38 s."]}}